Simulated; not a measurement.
{"formula": "Mg2ZnMoO6", "space_group": "R3", "property": "Pockels effect", "method": {"name": "r²SCAN perturbation theory for χ⁽²⁾, the Raman tensors, the Born charges and the vibrations at Γ, in a clamped cell at 0 K and at low optical frequency", "program": "The DFT code, with our own scripts for combining those by Veithen, Gonze and Ghosez's formula", "known_error": "In our tests on ten bulk crystals with gaps over 1.5 eV in r²SCAN, a main entry was typically 16% from the measured one and 0.6 to 1.3 times it, but three or four times off against films of AlN and GaN, and other entries were rougher."}, "notes": ["r is in Voigt's notation, with x along a and z along c. Symmetry gives the entries that aren't listed, and all change sign in the inverted crystal.", "Each largest value is over all polarisations of the light and directions of the field. The field's sense, which isn't given, is the one that makes r positive, and its parts' signs follow that.", "A field E changes the refractive index n by −n³rE/2.", "r²SCAN can make the gap of an oxide of Zn far too narrow and the electrons' response too large, as in our tests it made ZnO's d₃₃ three times what Zu et al. (arXiv:2304.14532) measured.", "The remaining notes are on the crystal's structure and ground state.", "The gap in r²SCAN is typically 20 to 30% too narrow, by our tests."], "structure": {"cell": {"a": 5.165, "c": 14.15}, "sites": [["Mg", "3a", 0, 0, 0], ["Mg", "3a", 0, 0, 0.4951], ["Zn", "3a", 0, 0, 0.7503], ["Mo", "3a", 0, 0, 0.2918], ["O", "9b", 0.021, 0.3426, 0.9049], ["O", "9b", 0.0477, 0.6746, 0.0602]], "relaxed_in": "r²SCAN", "starting_structure": "a calculated one from the Alexandria database"}, "values": {"largest_r_pm_per_V": 20.7, "largest_n3r_pm_per_V": 157, "largest_n3r_over_the_permittivity_along_the_field_pm_per_V": 9.06, "of_the_largest_r": {"light_polarised": "along c", "field": "along c", "electrons_part_pm_per_V": -0.27, "ions_part_pm_per_V": 21.0, "clamped_permittivity_along_the_field": 17.3, "vibrations_that_give_most": [{"frequency_cm-1": 87, "part_pm_per_V": 17.3, "kinetic_energy": "75% on Zn and 18% on O"}]}, "r_pm_per_V": {"r33": -20.7, "r13": -5.84, "r51": -5.36, "r11": 1.11, "r22": -1.07, "r41": -0.06}, "electrons_parts_pm_per_V": {"r33": 0.27, "r13": -1.66, "r51": -1.95, "r11": 0.33, "r22": -0.69, "r41": 0.0}, "ions_parts_pm_per_V": {"r33": -21.0, "r13": -4.18, "r51": -3.4, "r11": 0.78, "r22": -0.38, "r41": -0.06}, "refractive_indices_for_light_polarised": {"across c": 2.13, "along c": 1.964}}, "ground_state": {"method": "r²SCAN", "program": "dft", "energy_above_hull_meV_per_atom": 47, "magnetic_order": "none"}, "notes_on_the_results": {"notes": ["The electrons' response keeps r²SCAN's own gap, which is about 2.6 eV on its k-mesh, though a mesh can miss the band edges. The cell is clamped, as above its acoustic resonances, so the part that a piezoelectric strain adds is left out.", "The product n³r is largest for about the same light and field as r.", "The ratio of n³r to the clamped permittivity along the field is largest for about the same light and field as r."]}, "run_times": {"this_property": ["r²SCAN DFPT Raman tensors and χ⁽²⁾ with their ground state (10 atoms, 5×5×5 k-mesh, further k-points of its own for the field's response): 31 s on 16 vCPUs (AMD EPYC).", "r²SCAN DFPT Γ-point phonons, permittivity and Born charges with their ground state (10 atoms, 162 k-points, further k-points of its own for the field's response): 41 s on 16 vCPUs (Intel Xeon).", "Together these used 19 vCPU-minutes."]}}